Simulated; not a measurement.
{"material": "amorphous Al₆₉B₂₁Li₅Si₅ oxide", "family": "silicate glasses and oxynitrides", "design": {"base": "Al", "second": "Si", "second_percent": 5, "third": "B", "third_percent": 21, "fourth": "Li", "fourth_percent": 5, "nitrogen": 0}, "nominal_atomic_percent": {"Al": 27.88, "B": 8.48, "Li": 2.02, "O": 59.6, "Si": 2.02}, "method": "One cell of this glass, which learned potentials quenched from the melt and DFT then relaxed. One cell's values scatter about the glass's. Springs kept the hot anions from pairing. So fast a quench leaves more disorder than a real glass has, and the composition may really crystallise or unmix. VASP then calculated the cells in r²SCAN+rVV10 at one k-point, without spin. A cell counts as relaxed if no force is over 0.15 eV/Å. A learned potential proposes how the ions follow a strain or a field, and directions in which it slides are pinned. That can leave one cell's modulus a fifth too high. The moduli are Voigt's averages, an upper bound. Neighbours are counted within 1.32 times the cation's usual distance to its three nearest anions, and their means are over the cations. The mean bond length averages each kind of bond's median. The formation energy is from the elements' crystals and molecules, whose runs had their own cutoff and k-meshes, with no correction. The electrons' responses are plain r²SCAN's. The spectrum is of independent electrons on a finer mesh, with the empty bands raised by HSE06's shift. Tauc's line is fitted where α is 30,000 to 200,000 per cm, and no gap is given where it ends well below the cells' lowest transitions. The index is at 633 nm, from ε∞ in a finite field, with that spectrum's dispersion.", "check_against_measurements": {"summary": "Against measurements on dense films and bulk glasses of oxides and oxynitrides, this method's mean error, and its root-mean-square error in a change, were: density 1% low and 5% (45 cases); Young's modulus 18% low and 21% (29 cases); index 1% high and 3% (34 cases); dielectric constant κ 3% low and 37% (76 cases); Tauc gap 13% low and 23% (31 cases, and 1 with no value). Over amorphous materials of all sorts, they were 1% high and 2% for 50 bond lengths, and 1% high and 13% for 53 coordination numbers. No formation energy or thermal conductivity was compared.", "properties": {"density": {"bar": "met", "least_change_taken_as_resolved": "12%"}, "Young's modulus": {"bar": "missed, with an error in a change of 21% (23% among films), against a bar of 11% and 64% for predicting no change", "least_change_taken_as_resolved": "26%"}, "refractive index": {"bar": "missed, with an error in a change of 4.1% among films, against a bar of 3.5% and 19% for predicting no change", "least_change_taken_as_resolved": "7%"}, "dielectric constant κ": {"bar": "missed, with an error in a change of 37% (45% among films), against a bar of 15% and 90% for predicting no change", "least_change_taken_as_resolved": "57%"}, "Tauc gap": {"bar": "missed, with an error in a change of 23%, against a bar of 9% and 39% for predicting no change", "least_change_taken_as_resolved": "26%"}, "mean bond length": {"bar": "missed, with an error in a change of 2.7% among films, against a bar of 2% and 22% for predicting no change", "least_change_taken_as_resolved": "4%"}, "mean coordination number": {"bar": "missed, with an error in a change of 13% (15% among films), against a bar of 10% and 69% for predicting no change", "least_change_taken_as_resolved": "17%"}}}, "atoms_in_the_cell": {"Al": 27, "B": 9, "Li": 2, "O": 59, "Si": 2}, "density_g_per_cm3": 2.868, "youngs_modulus_gpa": 130.269, "mean_coordination": 4.15, "mean_bond_length_angstrom": 1.73, "formation_energy_ev_per_atom": -3.015, "static_dielectric_constant": 6.711, "refractive_index": 1.631, "tauc_gap_ev": 6.255, "bulk_modulus_gpa": 99.352, "shear_modulus_gpa": 50.828, "electronic_dielectric_constant": 2.624, "hse06_gap_between_levels_at_gamma_ev": 5.876, "failures": [], "structure_from_the_learned_potential": {"cubic_cell_side_angstrom": 10.203, "positions_angstrom": {"Al": [[4.338, 2.515, 9.613], [1.967, 3.943, 0.09], [1.067, 4.835, 2.444], [9.36, 8.985, 5.287], [7.224, 10.195, 7.635], [4.911, 4.873, 1.547], [3.783, 3.861, 4.201], [9.425, 4.741, 8.657], [4.303, 6.811, 4.087], [9.109, 7.346, 9.866], [6.843, 7.598, 7.381], [2.92, 2.792, 6.801], [6.883, 1.749, 0.138], [4.968, 0.406, 2.113], [8.068, 4.594, 1.169], [4.884, 1.295, 6.345], [9.151, 6.059, 3.805], [4.897, 5.092, 6.778], [4.164, 7.401, 8.733], [9.639, 2.299, 1.877], [6.766, 8.757, 0.145], [8.761, 3.438, 4.472], [4.259, 8.07, 1.457], [2.092, 9.283, 3.473], [1.988, 5.492, 7.736], [1.262, 8.941, 0.267], [1.294, 7.118, 4.884]], "B": [[9.227, 1.448, 6.521], [6.855, 3.566, 8.269], [8.868, 6.089, 6.151], [9.967, 0.42, 8.665], [6.842, 6.894, 4.753], [1.956, 6.682, 0.114], [4.388, 9.192, 7.003], [6.005, 2.688, 3.421], [1.865, 1.188, 9.515]], "Li": [[6.97, 2.849, 5.993], [6.902, 8.57, 3.256]], "O": [[5.303, 6.526, 7.684], [1.463, 2.506, 5.914], [9.088, 4.569, 2.702], [8.068, 2.779, 1.055], [2.76, 6.342, 9.097], [0.753, 1.362, 8.719], [7.089, 0.175, 9.51], [1.903, 0.824, 3.821], [3.426, 8.562, 7.681], [9.006, 5.556, 10.2], [4.178, 9.992, 5.941], [1.757, 5.529, 0.929], [2.639, 7.793, 0.725], [3.353, 4.39, 7.385], [9.982, 2.361, 3.716], [5.997, 9.194, 1.747], [0.975, 4.405, 8.74], [6.256, 4.063, 7.152], [0.743, 9.032, 2.033], [7.303, 6.474, 6.01], [8.503, 8.333, 1.103], [8.056, 8.951, 6.591], [5.123, 7.932, 10.094], [2.283, 0.069, 10.066], [5.721, 7.662, 4.691], [9.975, 0.62, 5.674], [9.5, 7.145, 5.364], [9.029, 4.964, 5.24], [5.036, 3.623, 2.932], [0.616, 6.296, 3.374], [0.685, 7.322, 9.88], [0.865, 8.833, 4.762], [4.468, 5.308, 5.044], [4.49, 6.47, 2.333], [0.741, 3.329, 1.305], [1.707, 6.208, 6.26], [3.878, 4.089, 0.317], [9.175, 5.997, 7.491], [6.547, 1.276, 6.687], [8.935, 0.864, 7.778], [4.126, 2.645, 5.435], [2.545, 2.343, 9.753], [2.838, 7.689, 4.094], [7.52, 6.664, 3.612], [5.74, 1.373, 3.339], [8.797, 2.603, 6.079], [7.59, 7.752, 9.024], [5.155, 1.476, 0.704], [6.491, 5.126, 1.029], [3.612, 9.516, 2.408], [6.087, 2.893, 9.203], [7.079, 3.169, 4.093], [8.172, 3.562, 8.539], [2.328, 4.187, 3.432], [9.238, 0.652, 1.584], [9.985, 9.494, 9.359], [3.998, 1.837, 7.848], [8.668, 9.224, 3.622], [5.739, 9.054, 7.525]], "Si": [[9.328, 9.363, 2.151], [0.874, 1.573, 4.74]]}}, "structure_relaxed_by_dft": {"cubic_cell_side_angstrom": 10.213, "positions_angstrom": {"Al": [[4.344, 2.52, 9.63], [1.973, 3.942, 0.094], [1.063, 4.839, 2.449], [9.38, 9.0, 5.304], [7.235, 10.208, 7.648], [4.917, 4.883, 1.547], [3.783, 3.863, 4.203], [9.436, 4.744, 8.669], [4.303, 6.813, 4.092], [9.118, 7.35, 9.877], [6.856, 7.6, 7.401], [2.913, 2.798, 6.814], [6.892, 1.75, 0.139], [4.968, 0.408, 2.121], [8.078, 4.601, 1.171], [4.884, 1.302, 6.357], [9.159, 6.075, 3.808], [4.901, 5.099, 6.788], [4.169, 7.406, 8.744], [9.651, 2.298, 1.876], [6.772, 8.766, 0.149], [8.771, 3.451, 4.465], [4.263, 8.081, 1.46], [2.099, 9.291, 3.481], [1.989, 5.5, 7.743], [1.269, 8.948, 0.27], [1.289, 7.124, 4.889]], "B": [[9.236, 1.458, 6.523], [6.862, 3.565, 8.277], [8.875, 6.1, 6.162], [9.986, 0.418, 8.665], [6.842, 6.906, 4.764], [1.959, 6.684, 0.118], [4.398, 9.193, 6.993], [6.01, 2.696, 3.416], [1.884, 1.178, 9.512]], "Li": [[6.97, 2.856, 5.984], [6.902, 8.583, 3.266]], "O": [[5.311, 6.53, 7.699], [1.466, 2.509, 5.917], [9.096, 4.587, 2.702], [8.079, 2.784, 1.052], [2.765, 6.347, 9.105], [0.771, 1.356, 8.71], [7.104, 0.173, 9.523], [1.895, 0.822, 3.813], [3.437, 8.55, 7.667], [9.015, 5.56, 10.212], [4.191, 10.006, 5.934], [1.752, 5.528, 0.932], [2.643, 7.795, 0.734], [3.355, 4.399, 7.389], [9.996, 2.378, 3.713], [6.001, 9.206, 1.748], [0.977, 4.408, 8.749], [6.255, 4.07, 7.162], [0.747, 9.042, 2.036], [7.315, 6.49, 6.024], [8.516, 8.338, 1.111], [8.079, 8.961, 6.612], [5.124, 7.951, 10.103], [2.302, 0.048, 10.051], [5.713, 7.67, 4.703], [9.982, 0.625, 5.669], [9.516, 7.157, 5.369], [9.032, 4.975, 5.24], [5.035, 3.637, 2.933], [0.616, 6.307, 3.375], [0.683, 7.332, 9.89], [0.874, 8.844, 4.773], [4.47, 5.312, 5.053], [4.499, 6.478, 2.339], [0.74, 3.33, 1.305], [1.697, 6.209, 6.264], [3.885, 4.096, 0.319], [9.185, 6.004, 7.507], [6.547, 1.283, 6.713], [8.95, 0.87, 7.783], [4.126, 2.652, 5.445], [2.55, 2.338, 9.782], [2.837, 7.689, 4.1], [7.524, 6.681, 3.62], [5.73, 1.379, 3.348], [8.804, 2.61, 6.071], [7.594, 7.756, 9.045], [5.164, 1.475, 0.708], [6.498, 5.123, 1.022], [3.616, 9.52, 2.415], [6.092, 2.883, 9.211], [7.091, 3.179, 4.078], [8.184, 3.568, 8.544], [2.323, 4.184, 3.437], [9.235, 0.653, 1.604], [9.992, 9.508, 9.377], [3.989, 1.838, 7.859], [8.687, 9.224, 3.636], [5.752, 9.058, 7.524]], "Si": [[9.339, 9.369, 2.16], [0.873, 1.58, 4.737]]}}, "run_times": ["melt and quench on the learned potential PET-MAD-S 1.6 (with VASP's single points, to correct its pressure), 6 runs (99 atoms): 5,505 to 9,036 s each on 4 vCPUs (AMD EPYC).", "r²SCAN+rVV10 relaxation in VASP, 6 runs (99 atoms): 163 to 348 s each on 16 vCPUs (AMD EPYC, Intel Xeon).", "r²SCAN response to a field in VASP, 4 runs (99 atoms): 351 to 936 s each on 16 vCPUs (AMD EPYC, Intel Xeon).", "r²SCAN+rVV10 force constants in VASP, 4 runs (99 atoms): 290 to 483 s each on 16 vCPUs (AMD EPYC, Intel Xeon).", "r²SCAN+rVV10 elastic constants in VASP, with no result: 639 s on 16 vCPUs (Intel Xeon).", "HSE06 levels in VASP, 4 runs (99 atoms): 104 to 148 s each on 16 vCPUs (AMD EPYC).", "r²SCAN optical spectrum in VASP, 4 runs (99 atoms): 251 to 395 s each on 16 vCPUs (AMD EPYC, Intel Xeon).", "r²SCAN+rVV10 elastic constants in VASP, 5 runs (99 atoms): 552 to 1,103 s each on 16 vCPUs (AMD EPYC)."]}